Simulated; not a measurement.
{"formula": "RbMgAsO4·6H2O", "space_group": "Pmn2_1", "property": "refractive index and optical absorption", "method": {"name": "r²SCAN+rVV10 by independent particles, moved to HSE06's gap, without excitons, local fields, phonons or spin–orbit coupling", "program": "dft", "known_error": "In our tests on 54 crystals with direct gaps over 1.2 eV, it missed the refractive index measured below the gap by 3% on average, while Abbe numbers were about a quarter too high, and absorption near the edge was often only half the measured."}, "notes": ["Local fields would lower the index and the absorption most for light polarised perpendicular to its layers. In our tests on four layered semiconductors, that index less the one within the layers was 0.2 to 0.6 too high, so a large birefringence may be half the real one, and a small one many times too small or of the wrong sign.", "The onsets share the error of HSE06's gap. In our tests on 19 crystals other than halides to which it gave over 6 eV, HSE06 missed the measured gap, mostly an edge of absorption, by 0.65 eV on average, and was usually too narrow.", "The remaining notes are on the crystal's structure and ground state.", "The gap in r²SCAN+rVV10 is typically 20 to 30% too narrow, by our tests."], "structure": {"cell": {"a": 6.858, "b": 6.162, "c": 11.398}, "sites": [["Rb", "2a", 0, 0.1627, 0.01], ["Mg", "2a", 0, 0.1069, 0.3526], ["H", "2a", 0, 0.6564, 0.3855], ["H", "2a", 0, 0.7729, 0.5117], ["H", "4b", 0.1153, 0.4863, 0.235], ["H", "4b", 0.1776, 0.6998, 0.9221], ["H", "4b", 0.1773, 0.9076, 0.7052], ["H", "4b", 0.204, 0.2805, 0.5396], ["H", "4b", 0.2409, 0.8541, 0.2194], ["As", "2a", 0, 0.5219, 0.7174], ["O", "2a", 0, 0.4213, 0.2757], ["O", "2a", 0, 0.5493, 0.8642], ["O", "2a", 0, 0.7701, 0.6523], ["O", "2a", 0, 0.7968, 0.4249], ["O", "4b", 0.2037, 0.3916, 0.6723], ["O", "4b", 0.2092, 0.0081, 0.2355], ["O", "4b", 0.2233, 0.2087, 0.4626]], "relaxed_in": "r²SCAN+rVV10", "starting_structure": "a calculated one from the Materials Project"}, "values": {"refractive_index_at_long_wavelengths": 1.52, "electronic_permittivity": 2.32, "refractive_index_at_589_nm": 1.53, "refractive_index_at_589_nm_by_polarisation": {"along a": 1.53, "along b": 1.53, "along c": 1.54}, "birefringence_at_long_wavelengths": 0.004, "birefringence_at_589_nm": 0.005, "abbe_number": 69, "onset_of_direct_absorption_at_1_per_μm_eV": 7.07, "onset_above_band_gap_eV": 0.74, "onset_of_direct_absorption_at_10_per_μm_eV": 7.45, "direct_absorption_at_589_nm_per_μm": 0, "efficiency_of_an_ideal_solar_cell_0.5_μm_thick_by_direct_absorption_percent": 0.0}, "ground_state": {"method": "r²SCAN+rVV10", "program": "dft", "energy_above_hull_meV_per_atom": 0, "magnetic_order": "none"}, "notes_on_the_results": {"notes": ["Every transition is moved up by 1.29 eV, which makes the least direct gap 6.38 eV, as in HSE06. The band gap in HSE06 is 6.32 eV, and without phonons nothing is absorbed between the two.", "The transition across r²SCAN+rVV10's least direct gap, at Γ, is weak: its Kane energy 2|p|²/m is 0.02 eV, as a mean over polarisations (0.06 along a, 0.00 along b and 0.01 along c). That is summed over the 2 transitions within about 0.03 eV of the lowest. The first transition at that point whose mean Kane energy is 1 eV or more lies 0.70 eV higher.", "Direct absorption that is under 1 per μm, but can still matter in a thick piece, begins at the least direct gap of 6.38 eV.", "The polarisations' onsets lie close together: their spread, from where one reaches 1 per μm to where all do, is 0.05 eV.", "Up to 13 eV, the mean ε₂, smoothed, has peaks of 1.5 at 8.4 eV, 1.9 at 10.6 eV, 1.8 at 11.1 eV and 2.0 at 12.1 eV."]}, "run_times": {"this_property": ["HSE06 single point with band energies (50 atoms, 18 k-points, bands at 7 k-points): 90 s on 16 vCPUs (AMD EPYC).", "r²SCAN+rVV10 single point with independent-particle optics, 2 runs (50 atoms, 36 k-points): 28 s (1 k-point for the optics, 81 empty bands) and 3.4 min (119 empty bands) on 16 vCPUs (AMD EPYC).", "Together these used 86 vCPU-minutes."]}}